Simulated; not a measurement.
{"formula": "K5Nb(CN)8", "space_group": "I-4", "property": "orbital make-up of the electronic states", "method": {"name": "r²SCAN, with Löwdin's projections of the states", "program": "our DFT code", "known_error": "In our tests on 61 crystals, our DFT code and VASP agreed within 0.05 eV on a centre and 1 point on a share nine times in ten, but another choice of orbitals often changes a share by 10 to 60% of itself, and typically moves a centre by 0.1 eV, or by 0.3 for an early metal's d and 0.7 for a metal's p."}, "notes": ["Our DFT code projects the states on free atoms' orbitals, made orthogonal by Löwdin's method, and our own script averages over energy, so counts and shares are approximate.", "A shell's centre is the mean energy of the middle 80% of its filled states, over all its element's atoms, and its marks are the means around their 10% and 90% points. Its count includes its share of the bonds, so a formally empty shell has one too.", "What a shell has below the lowest energy that is counted, as in the 2s bands of N, O and F, is left out, so its count can be short.", "Energies are from the valence-band top, and states are counted down to −12 eV, or −17 for K 3p. A shell may have gaps between its marks, so its centre is a mean and needn't be a level. Weight in a distant band can pull a mark far out, and the centre too.", "The shares of the highest filled and the lowest empty state are means over any states that are degenerate with them. Those within 0.3 eV can differ, since a flatter band nearby can outweigh that state.", "The rest of the states lies in shells that aren't named, such as most elements' outer s, or in no orbital, as between the atoms. Most metals' empty p shells aren't projected on, so their neighbours' counts and shares take in part of that weight.", "The remaining notes are on the crystal's structure and ground state.", "The gap in r²SCAN is typically 20 to 30% too narrow, by our tests."], "structure": {"cell": {"a": 9.197, "c": 9.091}, "sites": [["K", "2a", 0, 0, 0], ["K", "8g", 0.1283, 0.2313, 0.6447], ["Nb", "2c", 0, 0.5, 0.25], ["C", "8g", 0.0341, 0.364, 0.0465], ["C", "8g", 0.0651, 0.274, 0.3077], ["N", "8g", 0.0471, 0.2963, 0.9387], ["N", "8g", 0.1006, 0.1536, 0.3303]], "relaxed_in": "r²SCAN", "starting_structure": "a measured one from the Crystallography Open Database"}, "values": {"filled_shells": {"K 3p": {"electrons_per_atom": 6.0, "centre_eV": -13.99, "lower_mark_eV": -14.2, "upper_mark_eV": -13.9}, "Nb 4d": {"electrons_per_atom": 4.1, "centre_eV": -3.99, "lower_mark_eV": -7.3, "upper_mark_eV": -0.1}, "C 2p": {"electrons_per_atom": 2.5, "centre_eV": -5.06, "lower_mark_eV": -7.6, "upper_mark_eV": -3.8}, "N 2p": {"electrons_per_atom": 3.7, "centre_eV": -4.74, "lower_mark_eV": -6.7, "upper_mark_eV": -3.7}}, "shares_within_0.3_eV_of_the_valence_band_top_percent": {"Nb 4d": 58, "N 2p": 34, "C 2p": 5, "the rest": 2}, "shares_within_0.3_eV_of_the_conduction_band_bottom_percent": {"N 2p": 36, "C 2p": 32, "Nb 4d": 11, "the rest": 20}, "shares_of_the_highest_filled_state_percent": {"Nb 4d": 60, "N 2p": 34, "C 2p": 5, "the rest": 2}, "shares_of_the_lowest_empty_state_percent": {"N 2p": 34, "C 2p": 33, "Nb 4d": 11, "the rest": 22}}, "ground_state": {"method": "r²SCAN", "program": "our DFT code", "energy_above_hull_meV_per_atom": 141, "magnetic_order": "none"}, "notes_on_the_results": {"notes": ["The highest energy at which K 3p holds most of the states is −13.85 eV, and the next band begins 4.45 eV above that."]}, "run_times": {"this_property": ["Our DFT code, r²SCAN single point with density of states (22 atoms, 4×4×4 k-mesh, 9×9×9 k-mesh for the density of states): 40 s on 16 vCPUs (AMD EPYC)."]}}